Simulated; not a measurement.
{"formula": "Na2UO4", "space_group": "Pbam", "property": "band gap", "method": {"name": "HSE06, without phonons or spin–orbit coupling, but for the values that name the coupling", "program": "dft", "known_error": "In our three tests on gaps that end in an empty f level, HSE06 without spin–orbit coupling lay 0 to 1.1 eV above the measured optical gap."}, "notes": ["The change that spin–orbit coupling makes to the gap is from HSE06 made self-consistent with it.", "Coordinates of k are in the reciprocal axes of the conventional cell."], "structure": {"cell": {"a": 5.686, "b": 9.694, "c": 3.51}, "sites": [["Na", "4g", 0.0582, 0.3158, 0], ["U", "2b", 0, 0, 0.5], ["O", "4g", 0.211, 0.0543, 0], ["O", "4h", 0.1459, 0.8216, 0.5]], "relaxed_in": "r²SCAN", "starting_structure": "a calculated one from the Materials Project"}, "values": {"band_gap_eV": 3.84, "gap_type": "indirect, but nearly direct", "valence_top_at": "Γ", "conduction_bottom_at": "zone-boundary point k = (0.5, 0.5, 0)", "least_direct_gap_eV": 3.87, "least_direct_gap_at": "Γ", "band_gap_with_spin_orbit_eV": 3.53, "least_direct_gap_with_spin_orbit_eV": 3.56}, "ground_state": {"method": "r²SCAN", "program": "dft", "energy_above_hull_meV_per_atom": 0, "band_gap_eV": 2.13, "band_gap_with_spin_orbit_eV": 1.86, "magnetic_order": "none"}, "run_times": {"this_property": ["HSE06 single point with band energies, 2 runs (14 atoms, bands at 1 k-point): 33 s (30 k-points) and 40 s (48 k-points) on 16 vCPUs (Intel Xeon).", "HSE06+SOC single point with band energies (14 atoms, 30 k-points, bands at 1 k-point): 2.6 min on 16 vCPUs (AMD EPYC).", "Together these used 62 vCPU-minutes."]}}